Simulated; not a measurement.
{"film": "amorphous Ge₂As₃Se₅", "guest": "Os", "method": "Plane-wave PAW DFT in our DFT code, at Γ, in fixed periodic cells with one added atom of the guest. Many starts were proposed by a learned potential, and r²SCAN found every structure here, with a cutoff of 330 eV, coarse grids and a held total spin. Energies are single points at those structures, with a free spin and the program's search for lower electronic states, in r²SCAN, r²SCAN+rVV10 and PBEsol at 570 eV, and in HSE06 and DD-PBE0 at 510 eV. (The cutoffs are smooth, and the program's warnings quote their upper ends, 10% higher.) Another method may prefer another site, spin or path than r²SCAN's. DD-PBE0 is PBE0 with 1/ε∞ of exact exchange, here 0.14. A full shell with a wide gap was tested for a magnetic state only in r²SCAN. There is no spin–orbit coupling, and no thermal or zero-point term. A cell's highest filled and lowest empty Kohn–Sham levels are given where they lie at the guest, shifted for its images, which can put them outside the gap.", "cells": "The film is modelled by 6 periodic cells, with no surface, which were chosen from 10 for a low energy and a wide gap. First a learned NEP potential quenched them from the melt at a median rate of about 0.5 K/ps under 0.3 GPa, and the learned PET-MAD-S 1.6 annealed those. r²SCAN, in an earlier build of our DFT code, then aged each by keeping whichever of over 100 local disturbances lowered it, and r²SCAN+rVV10 relaxed it to zero stress. This record uses 2 of them.", "check_against_measurements": "We found no measured energy of solution or charge level to check these against. In As₂Se₃, cells with Cu, Ag or Au are stablest at −1 at mid-gap, while tracers of all three drift as about +1 in the real glass. In HSE06, +1 lies under 0.1 eV higher (4% of the gap or less). The guest's Bader charge is nearly the same at both, so the glass holds the two further electrons. Ten ions' bonds in silica, two silicate glasses and As₂Se₃ were a mean of 3.7% from those in X-ray absorption, and mostly too long, which missed our mark of 3%. The measured ions have compensating charges nearby, which these lack, and six are in a glass of another composition.", "known_errors": "Cells scatter by a median 0.14 eV, and in 10 trials another seed's first search moved the stablest energy by a mean of 0.15 eV (each about 6% of a typical one), and at worst by 0.65 eV. In cells four times as large, 9 energies at charge +1 moved by a mean of 0.02 eV (about 1%), 16 at +2 by 0.10 eV (2%), and 10 at higher charges by 0.25 eV (5%), and at worst by 0.53 eV. About a tenth of charged sites have a potential that is centred away from the guest, and can be further off. VASP's r²SCAN, at the same structures, differed from 21 energies of solution by a mean of 0.04 eV (1.5%). A search twice as hard found a site over 0.1 eV lower for 16 of 81 charges, and ended that much higher for 3. Real films have rarer and deeper sites, and other defects, than a few small cells do, and their density may differ.", "film_alone": {"atoms_in_a_cell": {"As": 30, "Ge": 20, "Se": 50}, "density_g_per_cm3": 4.48, "r²SCAN_permittivity_at_Γ_as_a_median_of_three_cells": {"static": 9.21, "optical": 6.99}, "gap_at_Γ_eV": {"r²SCAN": 1.32, "r²SCAN+rVV10": 1.31, "PBEsol": 1.06, "HSE06": 1.78, "DD-PBE0": 1.85}, "flaws_summed_over_these_cells": {"As with 4 bonds": 1, "Ge with 3 bonds": 2, "Ge with 2 bonds": 2, "Se with 3 bonds": 3, "Se with 1 bonds": 2}}, "definitions": "An energy of solution is that of moving one atom from its own crystal (hcp Os, relaxed in each semilocal method on a dense mesh), or from the vacuum, to the lowest site found in a cell. Any electrons go to or from the middle of that method's gap. A real contact sets another Fermi level, and each eV higher adds the charge × 1 eV, so a negative energy needn't mean that the metal dissolves. A charge is the whole cell's, and needn't be the guest's oxidation state. Its images are corrected by Kumagai and Oba's scheme. Charges from −1 to +4 were tried. A learned potential relaxed over 100 starts in a cell, in its voids and its bonds, and at each charge r²SCAN relaxed the lowest few and some others. The guest replaces no atom, so a slow reaction with the film could end lower. A charge has values only if r²SCAN leaves no loose electron, hole or spin in the film in at least half of the cells, though the film's own bonds may take up or give a pair of electrons. A level under 0 or over the gap lies in a band. Two of the film's atoms count as bonded up to 0.33 Å over their covalent radii's sum, unless both are Si, Ge, B or P and they share two or more N, O or C neighbours. A bond is listed as broken or made only if their distance also changes by over 0.5 Å, and a metal's contacts with metals, Si or Ge aren't listed.", "stablest_charge_at_mid-gap": {"r²SCAN": "0", "r²SCAN+rVV10": "−1", "PBEsol": "−1", "HSE06": "0", "DD-PBE0": "0"}, "its_mean_energy_of_solution_eV": {"from_its_crystal": {"r²SCAN": 0.99, "r²SCAN+rVV10": 1.02, "PBEsol": 0.75}, "from_the_free_atom": {"r²SCAN": -7.1, "r²SCAN+rVV10": -7.55, "PBEsol": -8.71, "HSE06": -6.65, "DD-PBE0": -6.9}}, "references'_moments_μB": {"the_free_atom": 4.0}, "mean_charge_levels_over_the_valence_edge_eV": {"r²SCAN": {"+4/+3": -0.69, "+3/+2": -0.35, "+2/0": 0.26, "0/−1": 0.67}, "r²SCAN+rVV10": {"+4/+3": -0.69, "+3/+2": -0.34, "+2/0": 0.25, "0/−1": 0.64}, "PBEsol": {"+4/+3": -0.65, "+3/+2": -0.36, "+2/0": 0.19, "0/−1": 0.33}, "HSE06": {"+4/+3": -0.53, "+3/+2": -0.26, "+2/0": 0.53, "0/−1": 1.03}, "DD-PBE0": {"+4/+3": -0.43, "+3/+2": -0.14, "+2/0": 0.55, "0/−1": 0.93}}, "methods_agree_on": {"the_stablest_charge": false, "the_sign_from_its_crystal": true, "the_sign_from_the_free_atom": true}, "by_charge": {"−1": {"mean_from_its_crystal_eV": {"r²SCAN": 0.99, "r²SCAN+rVV10": 1.02, "PBEsol": 0.75}, "mean_from_the_free_atom_eV": {"r²SCAN": -7.09, "r²SCAN+rVV10": -7.55, "PBEsol": -8.71, "HSE06": -6.5, "DD-PBE0": -6.9}, "r²SCAN_lowest_sites": {"cell 1": {"from_its_crystal_eV": 1.12, "charge_correction_in_that_eV": 0.14, "film's_bonds_changed": {"broken": {"As–Ge": 1, "As–As": 1, "As–Se": 1}, "made": {"As–Se": 1}}, "neighbours_Å": "As 2.33, Se 2.44, As 2.47, As 2.51, Se 2.56, As 2.56", "guest's_Bader_charge_e": 0.1, "cell's_moment_μB": 1.0, "guest's_Hirshfeld_moment_μB": 0.29, "highest_filled_level": {"over_the_film's_valence_edge_eV": 0.79, "share_on_the_guest": 0.19}, "lowest_empty_level": {"over_the_film's_valence_edge_eV": 1.24, "share_on_the_guest": 0.19}, "atoms_within_3.6_Å_of_the_guest_xyz": "As 0.19 -2.11 -0.99; Se -1.15 -0.45 2.10; As 1.48 1.46 -1.34; As -1.84 0.42 -1.66; Se 0.22 2.51 0.45; As 2.05 -0.59 1.42; Se 2.42 -1.91 -1.85"}, "cell 2": {"from_its_crystal_eV": 0.86, "charge_correction_in_that_eV": 0.17, "film's_bonds_changed": {"broken": {"As–Se": 2, "As–Ge": 1, "Ge–Se": 1}, "made": {"Ge–Ge": 1}}, "neighbours_Å": "Se 2.43, As 2.52, As 2.52, Ge 2.53, As 2.54, Se 2.60, Se 2.63", "guest's_Bader_charge_e": 0.14, "cell's_moment_μB": 1.0, "guest's_Hirshfeld_moment_μB": 0.44, "lowest_empty_level": {"over_the_film's_valence_edge_eV": 0.87, "share_on_the_guest": 0.32}, "atoms_within_3.6_Å_of_the_guest_xyz": "Se 1.97 -1.41 -0.05; As -0.92 0.10 -2.34; As -0.85 -2.37 -0.13; Ge -1.01 2.11 0.97; As 1.69 1.65 -0.92; Se -2.49 0.24 0.70; Se 0.24 0.51 2.56; Se -1.04 -2.31 -2.52"}}}, "0": {"mean_from_its_crystal_eV": {"r²SCAN": 0.99, "r²SCAN+rVV10": 1.03, "PBEsol": 0.96}, "mean_from_the_free_atom_eV": {"r²SCAN": -7.1, "r²SCAN+rVV10": -7.53, "PBEsol": -8.51, "HSE06": -6.65, "DD-PBE0": -6.9}, "r²SCAN_lowest_sites": {"cell 1": {"film's_bonds_changed": {"broken": {"As–Se": 1, "As–As": 1}, "made": {"As–Se": 1}}, "neighbours_Å": "Ge 2.39, Se 2.49, As 2.50, Se 2.50, Se 2.51, Se 2.56", "guest's_Bader_charge_e": 0.16, "cell's_moment_μB": 0}, "cell 2": {"from_its_crystal_eV": 0.84, "film's_bonds_changed": {"broken": {"As–As": 1, "As–Se": 2}, "made": {"As–Se": 2}}, "neighbours_Å": "As 2.46, As 2.49, Se 2.53, As 2.55, Se 2.56, Se 2.56, Se 2.73", "guest's_Bader_charge_e": 0.2, "cell's_moment_μB": 0, "atoms_within_3.6_Å_of_the_guest_xyz": "As -1.83 -1.47 -0.73; As 0.31 -0.99 2.26; Se -1.31 1.71 1.34; As -0.94 1.81 -1.52; Se 0.70 0.36 -2.43; Se 1.03 -2.31 0.39; Se 2.26 1.42 0.59; As -3.02 0.43 -1.81"}}}, "+1": {"mean_from_its_crystal_eV": {"r²SCAN": 1.53, "r²SCAN+rVV10": 1.58, "PBEsol": 1.42}, "mean_from_the_free_atom_eV": {"r²SCAN": -6.55, "r²SCAN+rVV10": -6.98, "PBEsol": -8.04, "HSE06": -6.07, "DD-PBE0": -6.35}, "r²SCAN_lowest_sites": {"cell 1": {"charge_correction_in_that_eV": 0.12, "film's_bonds_changed": {"broken": {"As–Se": 1, "As–As": 1}, "made": {"As–Se": 1}}, "neighbours_Å": "Ge 2.40, Se 2.44, Se 2.50, Se 2.52, As 2.52, Se 2.60", "guest's_Bader_charge_e": 0.18, "cell's_moment_μB": 1.0, "guest's_Hirshfeld_moment_μB": 0.25, "lowest_empty_level": {"over_the_film's_valence_edge_eV": 0.25, "share_on_the_guest": 0.18}, "atoms_within_3.6_Å_of_the_guest_xyz": "Ge -1.00 2.17 -0.18; Se -0.78 -1.10 2.04; Se -2.10 -1.20 -0.63; Se 2.19 0.75 1.00; As 1.41 -1.97 -0.70; Se 0.68 0.43 -2.47; Ge -0.65 -3.15 -1.21"}, "cell 2": {"from_its_crystal_eV": 1.53, "charge_correction_in_that_eV": 0.06, "film's_bonds_changed": {"broken": {"As–As": 1, "As–Se": 2}, "made": {"As–Se": 2}}, "neighbours_Å": "As 2.46, As 2.49, Se 2.53, As 2.55, Se 2.56, Se 2.56, Se 2.71", "guest's_Bader_charge_e": 0.2, "cell's_moment_μB": 1.0, "atoms_within_3.6_Å_of_the_guest_xyz": "As -1.86 -1.43 -0.74; As 0.31 -1.01 2.25; Se -1.33 1.70 1.32; As -0.89 1.84 -1.53; Se 0.71 0.34 -2.44; Se 0.99 -2.34 0.37; Se 2.24 1.40 0.59; As -3.00 0.51 -1.82"}}}, "+2": {"mean_from_its_crystal_eV": {"r²SCAN": 1.78, "r²SCAN+rVV10": 1.83, "PBEsol": 1.63}, "mean_from_the_free_atom_eV": {"r²SCAN": -6.31, "r²SCAN+rVV10": -6.73, "PBEsol": -7.83, "HSE06": -5.93, "DD-PBE0": -6.17}, "r²SCAN_lowest_sites": {"cell 1": {"from_its_crystal_eV": 1.42, "charge_correction_in_that_eV": 0.41, "film's_bonds_changed": {"broken": {"As–Se": 1, "Ge–Se": 1}, "made": {"As–Se": 1, "Ge–Se": 1}}, "neighbours_Å": "Ge 2.45, Se 2.49, Se 2.49, Se 2.50, Se 2.52, Se 2.55", "guest's_Bader_charge_e": 0.28, "cell's_moment_μB": 0, "atoms_within_3.6_Å_of_the_guest_xyz": "Ge 1.74 1.68 0.41; Se 0.80 -0.68 -2.26; Se -1.18 1.89 -1.12; Se -2.23 -1.06 0.35; Se 1.55 -1.88 0.66; Se -0.74 0.77 2.31; Ge -1.45 -1.59 2.74; Ge -0.30 1.19 -3.31"}, "cell 2": {"from_its_crystal_eV": 2.13, "charge_correction_in_that_eV": 0.34, "film's_bonds_changed": {"broken": {"As–As": 1, "As–Se": 3}, "made": {"As–Se": 3, "Ge–Se": 1}}, "neighbours_Å": "As 2.47, As 2.49, Se 2.52, As 2.55, Se 2.56, Se 2.57, Se 2.63", "guest's_Bader_charge_e": 0.21, "cell's_moment_μB": 0, "atoms_within_3.6_Å_of_the_guest_xyz": "As -1.90 -1.40 -0.75; As 0.30 -1.05 2.24; Se -1.33 1.68 1.33; As -0.86 1.86 -1.52; Se 0.70 0.34 -2.44; Se 0.95 -2.36 0.34; Se 2.20 1.34 0.55; As -3.00 0.59 -1.80"}}}, "+3": {"mean_from_its_crystal_eV": {"r²SCAN": 2.78, "r²SCAN+rVV10": 2.82, "PBEsol": 2.52}, "mean_from_the_free_atom_eV": {"r²SCAN": -5.3, "r²SCAN+rVV10": -5.74, "PBEsol": -6.94, "HSE06": -4.78, "DD-PBE0": -5.1}, "r²SCAN_lowest_sites": {"cell 1": {"from_its_crystal_eV": 2.54, "charge_correction_in_that_eV": 0.92, "film's_bonds_changed": {"broken": {"As–Se": 1, "Ge–Se": 1}, "made": {"As–Se": 1, "Ge–Se": 1}}, "neighbours_Å": "Ge 2.46, Se 2.50, Se 2.51, Se 2.51, Se 2.53, Se 2.53", "guest's_Bader_charge_e": 0.34, "cell's_moment_μB": 1.0, "guest's_Hirshfeld_moment_μB": 0.34}, "cell 2": {"from_its_crystal_eV": 3.02, "charge_correction_in_that_eV": 0.91, "film's_bonds_changed": {"broken": {"As–Se": 1, "Ge–Ge": 1, "Ge–Se": 2}, "made": {"As–Se": 1, "Ge–Se": 3}}, "neighbours_Å": "Se 2.35, Se 2.39, Ge 2.43, As 2.47, Se 2.50", "guest's_Bader_charge_e": 0.26, "cell's_moment_μB": 1.0, "guest's_Hirshfeld_moment_μB": 0.52, "highest_filled_level": {"over_the_film's_valence_edge_eV": -0.72, "share_on_the_guest": 0.23}, "lowest_empty_level": {"over_the_film's_valence_edge_eV": -0.02, "share_on_the_guest": 0.37}, "atoms_within_3.6_Å_of_the_guest_xyz": "Se 0.58 1.69 -1.53; Se -0.06 -2.32 -0.56; Ge -2.33 0.55 -0.41; As 2.39 -0.31 0.54; Se -0.76 -0.49 2.34"}}}, "+4": {"mean_from_its_crystal_eV": {"r²SCAN": 4.13, "r²SCAN+rVV10": 4.17, "PBEsol": 3.7}, "mean_from_the_free_atom_eV": {"r²SCAN": -3.95, "r²SCAN+rVV10": -4.39, "PBEsol": -5.77, "HSE06": -3.36, "DD-PBE0": -3.74}, "r²SCAN_lowest_sites": {"cell 1": {"from_its_crystal_eV": 3.85, "charge_correction_in_that_eV": 1.56, "film's_bonds_changed": {"broken": {"As–Se": 1, "Ge–Se": 1}, "made": {"As–Se": 1, "Ge–Se": 1}}, "neighbours_Å": "Ge 2.47, Se 2.50, Se 2.50, Se 2.51, Se 2.53, Se 2.54", "guest's_Bader_charge_e": 0.37, "cell's_moment_μB": 0.0, "guest's_Hirshfeld_moment_μB": 0.46}, "cell 2": {"from_its_crystal_eV": 4.42, "charge_correction_in_that_eV": 1.81, "film's_bonds_changed": {"broken": {"As–Se": 1, "Ge–Ge": 1, "Ge–Se": 2}, "made": {"As–Se": 1, "Ge–Se": 3}}, "neighbours_Å": "Se 2.34, Se 2.34, Ge 2.44, Se 2.47, As 2.50", "guest's_Bader_charge_e": 0.28, "cell's_moment_μB": 0, "lowest_empty_level": {"over_the_film's_valence_edge_eV": -0.8, "share_on_the_guest": 0.28}, "atoms_within_3.6_Å_of_the_guest_xyz": "Se -0.13 -2.29 -0.42; Se 0.60 1.59 -1.60; Ge -2.33 0.58 -0.43; Se -0.67 -0.30 2.36; As 2.42 -0.31 0.54"}}}}, "doubts": ["Some of these results are doubtful; see the notes after them."], "notes_on_the_results": {"doubts": ["No lower charge than the stablest was tried.", "At charge −1 in cell 2, the guest binds to or undoes a flaw of the cell's own (Se with 1 bonds, Se with 3 bonds), which may hold some of the charge, and may be rarer in a real film.", "At charge 0 in cell 1, the guest binds to or undoes a flaw of the cell's own (As with 4 bonds, Ge with 2 bonds, Se with 1 bonds), which may hold some of the charge, and may be rarer in a real film.", "At charge 0 in cell 1, the film ends 0.30 eV lower in r²SCAN once the guest is taken out again, and that gain isn't counted.", "At charge 0 in cell 2, the guest binds to or undoes a flaw of the cell's own (Se with 1 bonds), which may hold some of the charge, and may be rarer in a real film.", "At charge 0 in cell 2, the charge may only just stay at the guest, as it didn't in the search's first look, which can have been at another site.", "At charge 0 in cell 2, the film ends 0.19 eV lower in r²SCAN once the guest is taken out again, and that gain isn't counted.", "At charge +1 in cell 1, the guest binds to or undoes a flaw of the cell's own (As with 4 bonds, Ge with 2 bonds, Se with 1 bonds), which may hold some of the charge, and may be rarer in a real film.", "At charge +1 in cell 1, the film ends 0.30 eV lower in r²SCAN once the guest is taken out again, and that gain isn't counted.", "At charge +1 in cell 2, in r²SCAN, r²SCAN+rVV10, PBEsol, HSE06 and DD-PBE0, a hole lies in the film, or in a new bond between its anions.", "At charge +1 in cell 2, the guest binds to or undoes a flaw of the cell's own (Se with 1 bonds), which may hold some of the charge, and may be rarer in a real film.", "At charge +1 in cell 2, the film ends 0.19 eV lower in r²SCAN once the guest is taken out again, and that gain isn't counted.", "At charge +2 in cell 1, the guest binds to or undoes a flaw of the cell's own (Ge with 2 bonds, Ge with 3 bonds, Se with 3 bonds), which may hold some of the charge, and may be rarer in a real film.", "At charge +2 in cell 2, the guest binds to or undoes a flaw of the cell's own (Ge with 3 bonds, Se with 1 bonds, Se with 3 bonds), which may hold some of the charge, and may be rarer in a real film.", "At charge +2 in cell 2, the film ends 0.19 eV lower in r²SCAN once the guest is taken out again, and that gain isn't counted.", "At charge +3 in cell 1, in PBEsol, a hole lies in the film, or in a new bond between its anions.", "At charge +3 in cell 1, the guest binds to or undoes a flaw of the cell's own (Ge with 2 bonds, Ge with 3 bonds, Se with 3 bonds), which may hold some of the charge, and may be rarer in a real film.", "At charge +3 in cell 2, the guest binds to or undoes a flaw of the cell's own (Ge with 3 bonds, Se with 1 bonds, Se with 3 bonds), which may hold some of the charge, and may be rarer in a real film.", "At charge +4 in cell 1, in r²SCAN, r²SCAN+rVV10, PBEsol, HSE06 and DD-PBE0, a hole lies in the film, or in a new bond between its anions.", "At charge +4 in cell 1, the state in r²SCAN, r²SCAN+rVV10, PBEsol, HSE06 and DD-PBE0 has a moment of about 0 μB, but the structure was found with 2.", "At charge +4 in cell 1, the program questions the state or energy in HSE06 and DD-PBE0 (gap_may_close).", "At charge +4 in cell 1, the guest binds to or undoes a flaw of the cell's own (Ge with 2 bonds, Ge with 3 bonds, Se with 3 bonds), which may hold some of the charge, and may be rarer in a real film.", "At charge +4 in cell 2, the guest binds to or undoes a flaw of the cell's own (Ge with 3 bonds, Se with 1 bonds, Se with 3 bonds), which may hold some of the charge, and may be rarer in a real film."]}, "run_times": ["the guest's starting places, by geometry alone, 2 runs: 10 to 11 s each on 4 vCPUs (AMD EPYC 9755).", "relaxations with a learned potential, and not DFT, 24 runs (101 atoms): 2 to 17 s each on one shared H100.", "relaxations at each charge, in r²SCAN at the searches' cutoff, in our DFT code, 2 runs (101 atoms): 588 to 635 s each on one H100.", "single points in r²SCAN, then r²SCAN+rVV10, then PBEsol, with the search for lower states, in our DFT code, 14 runs (100 to 101 atoms): 223 to 1,982 s each on 8 vCPUs (AMD EPYC, AMD EPYC 9755, Intel Xeon).", "single points in HSE06, then DD-PBE0, with the search for lower states, in our DFT code, 2 runs (100 atoms): 1,172 to 3,849 s each on 16 vCPUs (AMD EPYC, Intel Xeon).", "single points in HSE06, then DD-PBE0, with the search for lower states, in our DFT code, 12 runs (101 atoms): 47 to 92 s each on one H100.", "relaxations of the film with the guest taken out, in r²SCAN at the searches' cutoff, in our DFT code, 2 runs (100 atoms): 2,330 to 2,725 s each on 4 vCPUs (AMD EPYC 9755).", "single points in r²SCAN, with the search for lower states, in our DFT code, 2 runs (100 atoms): 495 to 833 s each on 8 vCPUs (AMD EPYC 9755).", "relaxations at each charge, in r²SCAN at the searches' cutoff, in our DFT code (101 atoms): 7,455 s on 4 vCPUs (AMD EPYC 9755).", "the free atom in r²SCAN, in our DFT code (1 atoms): 30 s on 8 vCPUs (AMD EPYC).", "the free atom in r²SCAN+rVV10, in our DFT code (1 atoms): 38 s on 8 vCPUs (AMD EPYC).", "the free atom in PBEsol, in our DFT code (1 atoms): 22 s on 8 vCPUs (AMD EPYC).", "the free atom in HSE06, in our DFT code (1 atoms): 49 s on 8 vCPUs (AMD EPYC).", "the free atom in DD-PBE0, in our DFT code (1 atoms): 65 s on 8 vCPUs (AMD EPYC 9755).", "the guest's own crystal, relaxed in r²SCAN, in our DFT code (2 atoms): 19 s on 8 vCPUs (AMD EPYC).", "the guest's own crystal, relaxed in r²SCAN+rVV10, in our DFT code (2 atoms): 22 s on 8 vCPUs (AMD EPYC).", "the guest's own crystal, relaxed in PBEsol, in our DFT code (2 atoms): 13 s on 8 vCPUs (AMD EPYC)."]}